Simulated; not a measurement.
{"formula": "Ni6B2As", "space_group": "Immm", "property": "optical response and colour of a metal", "method": {"name": "r²SCAN", "program": "dft", "known_error": "In our tests on 21 metals, its reflectance near 633 nm missed the measured one by 4 percentage points in the median, but by 19 to 28 in copper, TiN and AuAl₂, and in an earlier test by 38 in VN."}, "notes": ["The spectrum is that of independent particles, without local fields or spin–orbit coupling. The free electrons' damping isn't calculated, but taken as 0.1 eV. The transitions between bands are smeared by 0.1 eV, and their lifetimes, which would smooth peaks and dips, are left out.", "A reflectance is a flat surface's at normal incidence, and the colour is that of its mirror reflection in daylight. They and ε are means over polarisations. The film is free-standing and has that mean ε, and the sunlight is AM1.5G. The sphere is far smaller than the wavelength, and a value for a range is a mean over photon energy.", "The lowest plasmon is taken as the first energy at which ε₁ rises through zero with an ε₂ under 2, or under 5 if that zero is sharp. The strongest peak of energy loss can lie far higher. Over 8 eV ε₁ often grazes zero, so the plasmon can be many eV wide, and another zero could have counted. Its energy hasn't been tested against measurement."], "values": {"unscreened_plasma_energy_of_free_electrons_eV": 3.39, "least_unscreened_plasma_energy_over_polarisations_eV": 3.05, "polarisation_of_plasmon_and_onset": "along b", "lowest_plasmon_eV": 21.63, "interband_onset_eV": null, "reflectance_percent": {"450 nm": 48, "550 nm": 55, "633 nm": 57, "650 nm": 57}, "permittivity_at_633_nm": {"ε1": -4.5, "ε2": 19}, "interband_ε2": {"0.5 eV": 99, "0.75 eV": 65, "1 eV": 38, "1.25 eV": 28, "1.5 eV": 24, "2 eV": 18, "3 eV": 9.6, "5 eV": 7.6}, "plasmonic_quality_−ε1/ε2_at_633_nm": 0.24, "colour_CIELAB": {"L*": 79, "a*": -1, "b*": 6, "C*": 6}, "sunlight_absorbed_by_an_opaque_piece_percent": 39, "daylight_through_a_10_nm_film_percent": 27, "width_of_hyperbolic_range_eV": 0.0, "absorption_of_a_small_sphere_in_water_um2_per_um3": {"400 to 700 nm": 20, "700 to 1350 nm": 5.4}, "mean_interband_ε2_from_800_to_2500_nm": 47}, "structure": {"cell": {"a": 6.681, "b": 6.89, "c": 7.605}, "sites": [["Ni", "8l", 0, 0.2992, 0.239], ["Ni", "8m", 0.1869, 0, 0.172], ["Ni", "8n", 0.2956, 0.3131, 0], ["B", "4g", 0, 0.146, 0], ["B", "4i", 0, 0, 0.3797], ["As", "2b", 0, 0.5, 0.5], ["As", "2d", 0.5, 0, 0.5]], "relaxed_in": "r²SCAN", "starting_structure": "a calculated one from the Alexandria database"}, "ground_state": {"method": "r²SCAN", "program": "dft", "energy_above_hull_meV_per_atom": 82, "magnetic_order": "none"}, "notes_on_the_results": {"notes": ["The free electrons' plasma energy is 3.39 eV (3.1 along a, 3.7 along b and 3.4 along c). The plasmon is given for light polarised along b, where the crystal conducts best. That polarisation's ε₁ first rises through zero at 3.06 eV, but with an ε₂ of 7.8 that is too damped to count as a plasmon. The lowest zero that is sharp, or has little loss, is the plasmon at 21.63 eV.", "For light polarised along b, the ε₂ of the transitions between bands is already over 1 at 0.3 eV, the lowest energy that is looked at, so no onset is given. A clear window, in which it stays under 1 just above the plasmon, is looked for only where the plasmon lies under 5 eV.", "At 633 nm, by axis, ε is −2.0 + 16i along a, −3.7 + 15i along b and −7.7 + 25i along c. Depending on the polarisation, it reflects 53% along a, 55% along b and 63% along c, a contrast of 11 points by the unrounded values.", "The absorption of a small sphere of it in water has no strong, clear peak between 0.5 and 5 eV, but rises to 51 μm² per μm³ by 5 eV. The sphere's plasmon needs ε₁ near −3.5 and a small ε₂.", "From 5.89 eV to 7.66 eV, ε₁ is negative for one polarisation and positive for another, and that is the widest of several such stretches. But to count as hyperbolic it has to be larger in size than ε₂ in both, and no such range is 0.05 eV wide. Within that stretch it comes nearest at 6.40 eV, where ε is −1.6 + 6.7i along a, 4.4 + 11i along b and 1.1 + 6.8i along c."]}, "run_times": {"this_property": ["r²SCAN single point with independent-particle optics (18 atoms, 7×7×7 k-mesh, 252 bands, k·p interpolation between the k-points): 2.9 min on 16 vCPUs (Intel Xeon)."]}}